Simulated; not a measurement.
{"formula": "MgPt2Sn2", "space_group": "C2/m", "property": "Bader charges", "method": {"name": "r²SCAN, with Bader's analysis of the density", "program": "our DFT code", "known_error": "In our tests on over 100 crystals, our DFT code's and VASP's mean charges of an element differed by 0.01 e in the median, and by about 0.3 e at most, in perchlorates, where our DFT code's match a calculation with all the electrons."}, "notes": ["A Bader charge is not an oxidation state: in a salt it's usually smaller, and in an alloy it also counts how the atoms share the space.", "Our own script averages the atoms' charges, and gives any maximum of the density on a bond between two like atoms of a non-metal or metalloid to those atoms.", "Electrons between the atoms, as in an electride, count as an atom's unless the density has a maximum there.", "The values leave out spin–orbit coupling."], "values": {"mean_charges_e": {"Mg": 1.57, "Pt": -1.27, "Sn": 0.48}, "mean_basin_volumes_Å3": {"Mg": 8.1, "Pt": 28.2, "Sn": 22.6}}, "structure": {"cell": {"a": 6.43, "b": 7.222, "c": 4.96, "beta": 107.49}, "sites": [["Mg", "2a", 0, 0, 0], ["Pt", "4h", 0, 0.1915, 0.5], ["Sn", "4i", 0.37, 0, 0.7078]], "relaxed_in": "r²SCAN", "starting_structure": "a guess, made by putting other elements into a known structure and scaling its cell"}, "ground_state": {"method": "r²SCAN", "program": "our DFT code", "energy_above_hull_meV_per_atom": 232, "magnetic_order": "none"}, "notes_on_the_results": {"notes": ["The remaining notes are on the crystal's structure and ground state.", "Another structure of this formula, one from Alexandria in space group Pmmn, lies 180 meV per atom below the crystal."]}, "run_times": {"this_property": ["Our DFT code, r²SCAN single point with Bader charges (5 atoms, 800 k-points): 24 s on 4 vCPUs (Intel Xeon)."]}}